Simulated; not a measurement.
{"formula": "ZrSe3", "space_group": "P2_1/m", "property": "the gap and the moments in a hybrid functional", "method": {"name": "a hybrid functional, starting from the crystal as relaxed in r²SCAN+rVV10", "program": "dft", "settings": {"hybrid": "r2SCANh"}, "run_in": "r²SCANh", "as_run": ["The DFT code calculated the crystal as relaxed in r²SCAN+rVV10, with no atom moved, in r²SCANh, which has 10% exact exchange at every range, with the rest of exchange and correlation from r²SCAN."], "in_general": "Bands and any moments are made self-consistent in the hybrid from the ground state's magnetic order, with atoms held and without spin–orbit coupling. The less a crystal screens, the more exact exchange it needs. In our tests against 125 nonmagnetic solids' measured gaps, HSE06 was mostly nearer where PBE0 gave under 5 eV, which averaged 0.5 too wide. PBE0 was nearer above. Beyond 6.5 eV both fell short. The DFT code gives the levels and the moments, and our own scripts find the band edges among them."}, "notes": ["The DFT code calculated the crystal as relaxed in r²SCAN+rVV10, with no atom moved, in r²SCANh, which has 10% exact exchange at every range, with the rest of exchange and correlation from r²SCAN."], "structure": {"cell": {"a": 5.438, "b": 3.762, "c": 9.494, "beta": 97.56}, "sites": [["Zr", "2e", 0.2144, 0.25, 0.3435], ["Se", "2e", 0.0446, 0.25, 0.8267], ["Se", "2e", 0.6141, 0.25, 0.8326], ["Se", "2e", 0.737, 0.25, 0.4456]], "relaxed_in": "r²SCAN+rVV10", "starting_structure": "a measured one from the Crystallography Open Database"}, "values": {"band_gap_by_r²SCANh_in_eV": 1.1}, "notes_on_the_results": {"notes": ["Band gap (r²SCANh): 1.10 eV, indirect, from a point near k = (0.1, 0, −0.01) to the zone-boundary point k = (0.5, 0, 0). The least direct gap is 1.41 eV, at the zone-boundary point k = (0.5, 0, 0). r²SCAN+rVV10's own gap is 0.61 eV, and its least direct gap is 0.90 eV. Here k is in the reciprocal axes of the conventional cell."]}, "run_times": {"this_calculation": ["r²SCANh single point (8 atoms, 80 k-points): 14 s on 16 vCPUs (AMD EPYC).", "r²SCANh single point with band energies (8 atoms, 80 k-points, bands at 6 k-points): 30 s on 16 vCPUs (Intel Xeon).", "Together these used 12 vCPU-minutes."]}}